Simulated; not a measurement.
{"formula": "La2CuInSe5", "space_group": "Pnma", "property": "Bader charges", "method": {"name": "r²SCAN, with Bader's analysis of the density", "program": "our DFT code", "known_error": "In our tests on over 100 crystals, our DFT code's and VASP's mean charges of an element differed by 0.01 e in the median, and by about 0.3 e at most, in perchlorates, where our DFT code's match a calculation with all the electrons."}, "notes": ["Sites are numbered by element in the order of the structure's list, and are given only where an element's atoms differ by 0.05 e or more.", "A Bader charge is not an oxidation state: in a salt it's usually smaller, and in an alloy it also counts how the atoms share the space.", "Our own script averages the atoms' charges, and gives any maximum of the density on a bond between two like atoms of a non-metal or metalloid to those atoms.", "The remaining notes are on the crystal's structure and ground state.", "r²SCAN puts Cu's and Ag's filled d levels too high, so such a compound's gap is typically 0.6 to 1.1 eV too narrow, and can close."], "structure": {"cell": {"a": 12.188, "b": 4.121, "c": 17.594}, "sites": [["La", "4c", 0.0204, 0.25, 0.178], ["La", "4c", 0.3629, 0.25, 0.0933], ["Cu", "4c", 0.4244, 0.25, 0.498], ["In", "4c", 0.3083, 0.25, 0.8616], ["Se", "4c", 0.0148, 0.25, 0.6944], ["Se", "4c", 0.1022, 0.25, 0.9249], ["Se", "4c", 0.1098, 0.25, 0.4625], ["Se", "4c", 0.2585, 0.25, 0.2723], ["Se", "4c", 0.319, 0.25, 0.6133]], "relaxed_in": "r²SCAN", "starting_structure": "a measured one from the Crystallography Open Database"}, "values": {"mean_charges_e": {"La": 1.84, "Cu": 0.36, "In": 1.23, "Se": -1.05}, "charges_of_unlike_sites_e": {"Se1": -1.14, "Se2": -0.93, "Se3": -1.09, "Se4": -0.99, "Se5": -1.12}, "mean_basin_volumes_Å3": {"La": 21.5, "Cu": 13.8, "In": 17.1, "Se": 29.4}}, "ground_state": {"method": "r²SCAN", "program": "our DFT code", "energy_above_hull_meV_per_atom": 0, "magnetic_order": "none"}, "run_times": {"this_property": ["Our DFT code, r²SCAN single point with Bader charges (36 atoms, 60 k-points): 68 s on 16 vCPUs (AMD EPYC)."]}}